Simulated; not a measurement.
{"formula": "SrCrCoP2", "space_group": "I-4m2", "property": "electric field gradients and quadrupole couplings", "method": {"name": "r²SCAN", "program": "dft", "known_error": "In our tests on 74 crystals, none a known magnet or with a U, 83 quadrupole couplings lay typically 10% from the measured ones, but small ones can be far off, and in four salts with nearly degenerate d orbitals Fe's Mössbauer splittings were mostly 1.6 to 3 times too large."}, "notes": ["The gradients are for atoms at rest. Vzz is the tensor's principal value of largest size. A coupling is the size of eQVzz/h, for the isotope's tabulated quadrupole moment Q (Stone, IAEA, INDC(NDS)-0833, 2021).", "The gradients are those of the magnetic state, whose order, uneven filling of the orbitals or slight distortion can give a site a gradient or an asymmetry that the structure's symmetry forbids. Where it makes a site's atoms differ, the largest is given. An NQR line leaves out the hyperfine field of that order, which would split it.", "The remaining notes are on the crystal's structure and ground state.", "r²SCAN can give a metal moments that are too large, or that the real one lacks, and can choose the wrong order."], "caution": "Some of these results are doubtful; see the notes after them.", "structure": {"cell": {"a": 3.877, "c": 11.736}, "sites": [["Sr", "2a", 0, 0, 0], ["Cr", "2c", 0, 0.5, 0.25], ["Co", "2d", 0, 0.5, 0.75], ["P", "4e", 0, 0, 0.352]], "relaxed_in": "r²SCAN", "starting_structure": "a calculated one from the Alexandria database"}, "values": {"sites": {"Sr": {"Vzz_1e21_V_per_m2": -3.26, "asymmetry": 0.0, "isotope": "87Sr", "quadrupole_coupling_size_MHz": 24.1, "highest_NQR_line_MHz": 4.01}, "Cr": {"Vzz_1e21_V_per_m2": 2.61, "asymmetry": 0.0, "isotope": "53Cr", "quadrupole_coupling_size_MHz": 9.48, "highest_NQR_line_MHz": 4.74}, "Co": {"Vzz_1e21_V_per_m2": -0.59, "asymmetry": 0.0, "Vzz_axis": "along c", "isotope": "59Co", "quadrupole_coupling_size_MHz": 5.96, "highest_NQR_line_MHz": 1.28}, "P": {"Vzz_1e21_V_per_m2": -2.71, "asymmetry": 0.44}}}, "ground_state": {"method": "r²SCAN", "program": "dft", "energy_above_hull_meV_per_atom": 0, "magnetic_order": "antiferromagnetic", "kind_of_order_is_decided_in_this_method": false}, "notes_on_the_results": {"notes": ["By Löwdin's projections, Co's d orbitals hold 7.95 electrons, and dxy + dx²−y² − (dxz + dyz)/2 − dz² is −0.19, with z along the axis of Vzz. These counts move charge from anions to cations, so they compare only between sites with like neighbours, and to about 0.03 electron. A positive imbalance makes Vzz more positive, but uneven p orbitals, which aren't counted, often outweigh it.", "At Sr, Cr and P, a coarser mesh of k-points may change the gradient by up to a quarter, or by 0.04 × 10²¹ V/m² where it is small.", "The remaining notes are on the crystal's structure and ground state.", "The magnetic order is undecided, since the lowest states are too close to rank with confidence."]}, "run_times": {"this_property": ["r²SCAN single point with electric field gradients, 2 runs (10 atoms, spin-polarised): 25 s (1,024 k-points) and 57 s (2,250 k-points) on 16 vCPUs (AMD EPYC).", "r²SCAN single point (10 atoms, 486 k-points, spin-polarised): 79 s on 4 vCPUs (AMD EPYC).", "Together these used 27 vCPU-minutes."]}}